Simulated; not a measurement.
{"material": "Pbca HfO₂(010) on Im-3m Fe(110)", "what": "A dielectric film's permittivity, and the inverse capacitance of its ideal interface, calculated in r²SCAN+rVV10", "check_against_measurements": "The interface capacitance from this method failed its check against measurements, so it is only an ideal, abrupt interface's and shouldn't be taken for a real device's. On six measured capacitors it did worse than guessing, being about 60 m²/F too low for two of amorphous Al₂O₃, for which sapphire stood in, and from 7 too low to 9 too high for the others. The permittivities were far better than guessing, but also missed the bars that were set beforehand: the static one through a few crystals with soft modes, and the electronic one narrowly.", "cell": {"method": "Both lattices are from r²SCAN+rVV10 in VASP, and the electrode is strained to fit the film. This is the pair's smallest fit, whose faces needn't be those that would grow. The learned potential PET-MAD, with D3's dispersion, relaxed 32 placings and chose the endings and how the two lie. The potential has no spin, so it held the electrode rigid, with stand-ins for any Fe or Co. r²SCAN+rVV10 in our DFT code then relaxed the stack to 0.01 eV/Å, within any symmetry that it nearly had, and with the electrode's last 3 Å held where that potential left it. In DFT the electrode started as a ferromagnet. It wasn't searched for unstable modes, and nothing tests whether the two would react.", "film": {"bulk_lattice_lengths_A": [5.037, 9.968, 5.214], "atoms": 144, "thickness_between_outer_atoms_A": 29.3, "plane_at_the_interface_before_relaxing": "4 O"}, "electrode": {"bulk_lattice_lengths_A": [2.855, 2.855, 2.855], "atoms": 45, "thickness_between_outer_atoms_A": 8.1, "plane_at_the_interface_before_relaxing": "9 Fe", "strain_in_the_plane": "+4.1% and −2.8%"}, "shortest_distance_across": "2.03 Å, from the electrode's Fe to the film's O"}, "definitions": "The permittivity is along the film's normal. For a film of thickness t, 1/C per area is t/(ε ε₀) plus this one interface's inverse capacitance, and a capacitor's other interface adds its own. t counts from where the film would begin if all its atoms had the density of its middle, and each Å by which that plane is moved into the film adds 11.29/ε m²/F. A negative value only means that the film acts thinner than t. The added oxide thickness is the same quantity in Å of SiO₂. The electrode's imperfect screening is included. A small part of that, the Fermi level's rise within its bands, was worked out from its levels outside the program. Here t counts from 1.14 Å above the electrode's highest atom. Our DFT code's own output counts t from the input's dielectric_boundary, midway between the two sides, and lacks that small part, so it prints another value.", "with_relaxed_ions": {"method": "r²SCAN+rVV10, with electrons drawn in by a charged sheet over the film. The ions relax in its field, at 0 K, with the film free along its normal and in shear but clamped in its plane. Constant forces cancel those that the first relaxation left.", "program": "our DFT code", "no_value": "It ran out of memory."}, "with_frozen_ions": {"method": "r²SCAN+rVV10, on 4×4 k-points with 0.15 eV of Gaussian smearing. A charged sheet over the film draws in 3×10¹² electrons per cm², and the values come from a straight line through the potential's change in the film. The ions are frozen.", "program": "Our DFT code (PAW, 500 eV)", "known_error": "The permittivity was 5% too high on average, against 36 measured crystals. This inverse capacitance wasn't compared with measurements. A k-mesh twice as fine moved it by up to 0.3 m²/F on ten electrodes. VASP repeated it within 0.5 on five of the six stacks that had a value in both codes.", "moment_of_the_cell_bohr_magnetons": 121.8, "errors_from_the_lines_bend_and_any_leak_alone": {"permittivity": 0.003, "inverse_capacitance_m2_per_F": 0.02}, "electronic_permittivity": 4.88, "inverse_interface_capacitance_m2_per_F": -1.7, "added_oxide_thickness_A": -0.6}, "bulk_crystal": {"method": "The dielectric response of the film's bulk crystal in r²SCAN+rVV10, along the film's normal, at 0 K and in a fixed cell", "program": "our DFT code", "known_error": "Against measurements, the electronic value was 5% too high on average (41 crystals). The static one was a median of 5% off (43), but up to 60% too high where a mode is soft, and over three times too high in rutile.", "pressure_at_this_lattice_GPa": 1.1, "static_permittivity": 22.4, "electronic_permittivity": 4.88}, "structure": {"about": "As relaxed above. The first 144 atoms are the film's.", "cell_in_the_plane_A": [[5.037, 5.214], [-5.037, 5.214]], "symbols": "O O Hf Hf O O O O Hf Hf O O O O Hf Hf O O O O Hf Hf O O O O Hf Hf O O O O Hf Hf O O O O Hf Hf O O O O Hf Hf O O O O Hf Hf O O O O Hf Hf O O O O Hf Hf O O O O Hf Hf O O O O Hf Hf O O O O Hf Hf O O O O Hf Hf O O O O Hf Hf O O O O Hf Hf O O O O Hf Hf O O O O Hf Hf O O O O Hf Hf O O O O Hf Hf O O O O Hf Hf O O O O Hf Hf O O O O Hf Hf O O Fe Fe Fe Fe Fe Fe Fe Fe Fe Fe Fe Fe Fe Fe Fe Fe Fe Fe Fe Fe Fe Fe Fe Fe Fe Fe Fe Fe Fe Fe Fe Fe Fe Fe Fe Fe Fe Fe Fe Fe Fe Fe Fe Fe Fe", "positions_A": "-0.55 9.61 44.81; 1.97 3.36 44.81; -1.40 8.13 43.83; 1.12 4.84 43.84; -2.61 6.38 43.02; -0.10 1.38 43.02; 2.49 3.89 42.41; -0.03 9.08 42.41; 1.21 2.35 41.58; -1.31 5.41 41.58; 0.58 0.62 40.64; -1.94 7.14 40.64; 3.12 4.54 39.82; 0.60 3.21 39.82; -1.30 7.98 38.88; 1.22 4.99 38.88; -0.08 6.42 37.97; -2.60 6.55 37.97; -0.05 3.94 37.50; 2.46 3.82 37.50; 1.17 2.39 36.58; -1.35 5.37 36.58; -3.24 5.83 35.64; -0.72 7.14 35.64; 4.32 4.54 34.83; 1.80 3.22 34.83; -1.35 7.97 33.89; 1.17 5.00 33.89; -2.57 6.43 32.97; -0.05 1.33 32.97; 2.44 3.94 32.50; -0.08 9.03 32.50; 1.22 2.39 31.58; -1.30 5.36 31.58; -4.45 5.83 30.64; -1.93 7.14 30.64; 3.11 4.54 29.83; 0.59 3.22 29.83; -1.30 7.97 28.89; 1.22 5.00 28.89; -0.08 6.43 27.97; -2.59 6.55 27.97; -0.05 3.94 27.51; 2.47 3.82 27.51; 1.17 2.39 26.59; -1.35 5.36 26.59; -3.24 5.83 25.65; -0.72 7.14 25.65; 4.32 4.54 24.83; 1.80 3.22 24.83; -1.35 7.97 23.90; 1.17 5.00 23.90; -2.57 6.43 22.98; -0.05 1.33 22.98; 2.44 3.94 22.51; -0.07 9.03 22.51; 1.22 2.39 21.59; -1.30 5.37 21.59; 0.60 0.61 20.66; -1.92 7.14 20.65; 3.11 4.53 19.84; 0.59 3.23 19.85; -1.29 7.97 18.90; 1.22 5.00 18.90; -0.05 6.45 17.94; -2.55 6.53 17.98; -0.08 3.96 17.52; 2.46 3.83 17.51; 1.16 2.41 16.61; -1.37 5.34 16.56; -3.24 5.88 15.70; -0.54 6.94 15.47; -0.55 4.40 44.81; -3.06 3.36 44.81; -1.40 2.91 43.83; -3.92 4.84 43.84; 2.42 6.38 43.02; -0.10 6.59 43.02; -2.54 3.89 42.41; -0.03 3.87 42.41; 1.21 7.56 41.58; 3.73 5.41 41.58; 0.58 5.84 40.64; -1.94 1.92 40.64; -1.92 4.54 39.82; 0.60 8.43 39.82; -1.30 2.77 38.88; -3.82 4.99 38.88; -0.08 1.21 37.97; 2.44 6.55 37.97; -0.05 9.15 37.50; -2.57 3.82 37.50; 1.17 7.60 36.58; 3.69 5.37 36.58; 1.80 5.83 35.64; -0.72 1.93 35.64; -0.72 4.54 34.83; 1.80 8.44 34.83; -1.35 2.76 33.89; -3.87 5.00 33.89; 2.47 6.43 32.97; -0.05 6.55 32.97; -2.60 3.94 32.50; -0.08 3.82 32.50; 1.22 7.61 31.58; 3.74 5.36 31.58; 0.59 5.83 30.64; -1.93 1.93 30.64; -1.93 4.54 29.83; 0.59 8.44 29.83; -1.30 2.76 28.89; -3.82 5.00 28.89; -0.08 1.21 27.97; 2.44 6.55 27.97; -0.05 9.15 27.51; -2.57 3.82 27.51; 1.17 7.61 26.59; 3.69 5.36 26.59; 1.80 5.83 25.65; -0.72 1.93 25.65; -0.72 4.54 24.83; 1.80 8.44 24.83; -1.35 2.76 23.89; -3.87 5.00 23.90; 2.47 6.43 22.97; -0.05 6.55 22.97; -2.59 3.94 22.51; -0.07 3.82 22.51; 1.22 7.61 21.59; 3.74 5.36 21.59; 0.59 5.84 20.64; 3.11 7.14 20.65; -1.93 4.53 19.84; 0.60 8.44 19.83; -1.29 2.76 18.91; -3.80 5.00 18.90; -0.04 1.24 18.03; 2.47 6.52 17.99; -0.05 9.15 17.49; -2.57 3.80 17.50; 1.18 7.60 16.62; 3.71 5.39 16.62; 1.99 5.98 15.54; -0.61 1.85 15.65; 3.51 6.18 6.00; 3.79 4.74 8.00; 3.52 6.17 10.01; 3.81 4.72 12.03; 3.58 6.17 13.95; -4.32 5.03 6.00; 1.00 8.79 8.00; -4.31 5.03 10.01; 0.99 8.79 12.01; -4.25 4.97 14.07; 1.84 4.45 6.00; 2.12 3.00 8.00; 1.84 4.44 10.00; 2.12 3.02 12.02; 1.88 4.43 14.11; -0.96 8.50 6.00; -0.68 7.05 8.00; -0.96 8.51 10.01; -0.69 7.07 11.99; -0.93 8.51 14.09; 1.28 7.34 6.00; 1.56 5.89 8.00; 1.27 7.35 10.01; 1.57 5.87 11.99; 1.31 7.29 13.96; 0.16 2.71 6.00; 0.44 1.26 8.00; 0.15 2.71 10.00; 0.45 1.26 12.02; 0.12 2.82 13.99; -2.64 6.76 6.00; -2.36 5.32 8.00; -2.65 6.77 10.01; -2.37 5.33 12.00; -2.67 6.84 14.01; -0.40 5.61 6.00; -0.12 4.16 8.00; -0.40 5.61 10.00; -0.12 4.15 11.96; -0.41 5.52 13.92; -2.08 3.87 6.00; -1.80 2.42 8.00; -2.09 3.87 9.99; -1.80 2.41 11.98; -2.09 3.84 13.95"}, "run_times": ["structure search with the learned potential PET-MAD and D3 (189 atoms): 317 s on 16 vCPUs (AMD EPYC).", "r²SCAN+rVV10 relaxation of the stack in our DFT code, with no result: 2,816 s on 32 vCPUs (AMD EPYC).", "r²SCAN+rVV10 relaxation of the stack in our DFT code (189 atoms): 3,134 s on 60 vCPUs (Intel Xeon).", "r²SCAN+rVV10 gating of the stack with frozen ions in our DFT code (189 atoms): 2,612 s on 60 vCPUs (Intel Xeon).", "r²SCAN+rVV10 gating of the stack in our DFT code, with no result: 3,148 s on 60 vCPUs (Intel Xeon).", "r²SCAN+rVV10 dielectric response of the bulk crystal in our DFT code (24 atoms): 160 s on 16 vCPUs (AMD EPYC)."]}